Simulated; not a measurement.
{"formula": "BaCN2", "space_group": "R-3c", "property": "surface energy and band edges", "of": {"face": "(1 0 -1 0)", "termination": "N, with Ba at 0.20 Å beneath it as cut"}, "method": {"name": "r²SCAN on a slab, with HSE06 for the band edges that are marked so", "program": "dft", "known_error": "In our tests on ten faces, ionisation energies were on average 0.4 eV off in HSE06 and 0.8 in r²SCAN, and up to 1.1 and 1.7 too low (MgO), and seven faces' affinities 0.3 and 0.4 eV off on average, and up to 0.9 and 1.2; the surface energy is untested."}, "notes": ["The cut breaks 7.1 Ba–C (3.17 Å) and 7.1 Ba–N (2.88 Å) bonds per nm², for the two new faces together.", "The slab is bare and stoichiometric. A learned potential (PET-OMat) chose its cut and starting positions, from which r²SCAN relaxed it, with its middle held. A reconstruction may have been missed.", "The remaining notes are on the crystal's structure and ground state.", "A real form can lie above another if it is made at high pressure or temperature. DFT can also misrank two forms, as r²SCAN puts rutile above anatase, and hcp Co above bcc.", "The gap in r²SCAN is typically 20 to 30% too narrow, by our tests."], "values": {"surface_energy_J_per_m2": 0.25, "ionisation_energy_eV": 4.26, "electron_affinity_eV": 1.68, "ionisation_energy_hse06_eV": 4.75, "electron_affinity_hse06_eV": 1.46, "gap_at_face_eV": 2.58, "tensile_surface_stress_averaged_over_directions_N_per_m": 0.4, "outer_atoms_move_out_from_slab_middle_A": {"N": -0.23}}, "structure": {"cell": {"a": 14.879, "c": 7.522}, "sites": [["Ba", "18e", 0.2084, 0, 0.25], ["C", "18e", 0.783, 0, 0.25], ["N", "36f", 0.0465, 0.2392, 0.8931]], "relaxed_in": "r²SCAN", "starting_structure": "a calculated one from the Materials Project", "slab": {"atoms": 120, "thickness_A": 21.5, "surface_cell": {"a": 7.52, "b": 14.88, "gamma": 90.0}}}, "ground_state": {"method": "r²SCAN", "program": "dft", "energy_above_hull_meV_per_atom": 53, "magnetic_order": "none"}, "notes_on_the_results": {"notes": ["The remaining notes are on the crystal's structure and ground state.", "The crystal lies 53 meV per atom above another structure of this formula, one from our own calculations in space group I4/mcm."]}, "run_times": {"this_property": ["The learned potential PET-OMat, first guess at the structure, which DFT may not use (24 atoms): 10 s on 4 vCPUs (AMD EPYC).", "The learned potential PET-OMat, screening and relaxations of candidate slabs, 4 runs: from 1.9 min (at most 128 atoms, 1 face) to 9.4 min (at most 128 atoms, 14 faces) on 16 vCPUs, summing to 22 min.", "r²SCAN relaxation in a fixed cell, 7 runs (cell with vacuum): from 17 s (48 atoms, 6 k-points, 5 steps) to 5.5 min (96 atoms, 3 k-points, 21 steps) on 16 vCPUs, summing to 13 min.", "r²SCAN single point, 5 runs: from 22 s to 66 s (both of those: 24 atoms, 36 k-points) on 4 vCPUs, summing to 2.9 min.", "r²SCAN single point, 8 runs (cell with vacuum): from 11 s (72 atoms, 2 k-points) to 89 s (144 atoms, 3 k-points) on 16 vCPUs (Intel Xeon), summing to 5.5 min.", "r²SCAN single point with band energies, 3 runs (cell with vacuum): from 50 s (72 atoms, 9 k-points, bands at 20 k-points) to 3.6 min (120 atoms, 6 k-points, bands at 14 k-points) on 16 vCPUs (Intel Xeon), summing to 7.2 min.", "r²SCAN single point with band energies (24 atoms, 3×3×3 k-mesh, bands at 1 k-point): 20 s on 4 vCPUs (Intel Xeon).", "HSE06 single point with band energies (24 atoms, 3×3×3 k-mesh, bands at 2 k-points): 34 s on 16 vCPUs (Intel Xeon).", "HSE06 single point, 3 runs (cell with vacuum): from 55 s (48 atoms, 4 k-points) to 4.0 min (96 atoms, 2 k-points) on 16 vCPUs (Intel Xeon), summing to 6.2 min.", "Together these used 15 vCPU-hours.", "These runs were for 4 cuts of its faces together."]}}